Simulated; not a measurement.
{"formula": "Ti3WMn2", "space_group": "P4/mmm", "property": "magnetic ground state among collinear orders", "method": {"name": "r²SCAN", "program": "dft", "known_error": "On metals of V to Ni other than oxides and halides in our tests, it told rightly whether a magnet has a net moment or is an antiferromagnet in 82 of 96, made strong magnets' net moments 14% too large on average, and gave moments to 13 of 22 that have no magnetic order. Its competing phases and elements may have used any of our builds. Put on one zero, their energies agreed within 0.13 meV per atom in nine of ten, but about one magnetic run in fifty ended in another state."}, "notes": ["The moments are spins alone, and a site's is that within a sphere whose radius is about 0.4 of its atom's shortest bond.", "A label such as Ti1 counts that element's sites, in the structure's order.", "The values with spin–orbit coupling rest on a further run, with no atom moved and the spins started along c. All the others leave it out.", "Plain r²SCAN's moments in the antiferromagnetic metals that we tested were about right where the measured ones are large, but 1 to 2 μB too high where those are about 2 μB or less. Plain r²SCAN also gives moments, small or large, to many metals that have no magnetic order.", "r²SCAN's large moments on Mn made several metals' volumes over 5% too large in our tests."], "caution": "Some of these results are doubtful; see the notes after them.", "structure": {"cell": {"a": 3.197, "c": 9.078}, "sites": [["Ti", "1a", 0, 0, 0], ["Ti", "2g", 0, 0, 0.3341], ["W", "1d", 0.5, 0.5, 0.5], ["Mn", "2h", 0.5, 0.5, 0.1568]], "relaxed_in": "r²SCAN", "starting_structure": "a calculated one from the Alexandria database"}, "values": {"magnetic_order": "antiferromagnetic", "kind_of_order_is_decided_in_this_method": true, "net_moment_μB_per_formula_unit": 0.0, "site_moments_μB": {"Ti1": [1.06, -1.06], "Ti2": [0.44, -0.44], "Mn": [3.18, -3.18]}, "with_spin_orbit": {"sizes_of_spin_moments_μB": {"Ti": {"from": 0.46, "to": 1.05}, "Mn": 3.16}}, "without_it_on_the_same_k_points": {"sizes_of_spin_moments_μB": {"Ti": {"from": 0.45, "to": 1.05}, "Mn": 3.17}}, "list_of_orders": [{"order": "the ground state's order (spins opposed in none of the Mn–Mn pairs at 2.85 Å, none at 3.18 Å and all at 6.28 Å)", "energy_meV_per_magnetic_atom": -20}, {"order": "parallel spins on Mn with Ti1 opposed", "energy_meV_per_magnetic_atom": 0}, {"order": "spins opposed in none of the Mn–Mn pairs at 2.85 Å, half at 3.18 Å and all at 6.28 Å", "energy_meV_per_magnetic_atom": 71}, {"order": "spins opposed in none of the Mn–Mn pairs at 2.85 Å, half at 3.18 Å and none at 6.28 Å", "energy_meV_per_magnetic_atom": 97}, {"order": "spins opposed in all of the Mn–Mn pairs at 2.85 Å, none at 3.18 Å and all at 6.28 Å", "energy_meV_per_magnetic_atom": 116}]}, "ground_state": {"method": "r²SCAN", "program": "dft", "energy_above_hull_meV_per_atom": 54}, "notes_on_the_results": {"notes": ["By their coarse meshes of k-points, the list's energies can be several meV off.", "Spins are parallel out to 5.34 Å, and opposed in all of the Mn–Mn pairs at 6.23 Å and in none at 6.39 Å. The spins form (001) layers 2.9 to 6.2 Å apart, two up and two down.", "This is the lowest state found from 13 collinear starts. The list's distances and energies, per Mn, are from rougher runs with fewer k-points, on the structure relaxed from parallel spins. With the two compared states relaxed and with the full k-points, this state lies 21 meV per Mn below the state whose large Mn spins are parallel. The list leaves out further states, from +145 up."]}}